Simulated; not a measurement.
{"formula": "Hf5Si3", "space_group": "P6_3/mcm", "property": "core-level shift in X-ray photoemission", "of": {"line": "Hf 4f", "reference": "hafnium, in space group 194"}, "method": {"name": "r²SCAN without spin–orbit coupling, with a core electron lifted to the Fermi level on one atom in a supercell of 96 atoms, and the valence electrons relaxed (ΔSCF). Our own script subtracts the reference crystal's result", "program": "VASP 6.6.1", "known_error": "In our tests on 43 lines of metals it missed the measured shifts by 0.3 eV on average, and Pd's and Pt's in intermetallics were about 0.6 too high."}, "notes": ["The sites of Hf are numbered as the structure lists them, and a value without a site is the mean over its atoms.", "A positive shift is a higher binding energy than the reference's. The initial-state part is from the level's depth in the ground state, and the screening part is positive where the hole is screened less well than in the reference. Satellites, vibrations and surfaces are left out.", "The level's depth is from the crystal's own cell, and the screening part from two runs of the supercell with the same settings, with the hole and without. There the hole's atom is a species of its own, and the others may have softer PAW files.", "The reference was calculated at its measured structure."], "values": {"binding_energy_from_the_fermi_level_eV": 14.04, "binding_energy_shift_eV": -0.16, "initial_state_part_eV": -0.25, "screening_part_eV": 0.09, "binding_energy_from_the_fermi_level_by_site_eV": {"Hf1": 13.46, "Hf2": 14.43}, "binding_energy_shift_by_site_eV": {"Hf1": -0.74, "Hf2": 0.23}, "initial_state_part_by_site_eV": {"Hf1": -0.81, "Hf2": 0.13}, "screening_part_by_site_eV": {"Hf1": 0.07, "Hf2": 0.11}, "counted_from": "the Fermi level", "reference_counted_from": "the Fermi level"}, "structure": {"cell": {"a": 7.863, "c": 5.479}, "sites": [["Hf", "4d", "1/3", "2/3", 0], ["Hf", "6g", 0.2529, 0, 0.25], ["Si", "6g", 0.6095, 0, 0.25]], "relaxed_in": "r²SCAN", "starting_structure": "a calculated one from the Materials Project"}, "ground_state": {"method": "r²SCAN", "program": "our DFT code", "energy_above_hull_meV_per_atom": 38, "magnetic_order": "none"}, "run_times": {"this_property": ["VASP, r²SCAN ground state with its core levels, 2 runs: 29 s (2 atoms, 5,733 k-points) and 1.7 min (16 atoms, 441 k-points) on 16 vCPUs (AMD EPYC).", "VASP, r²SCAN ΔSCF core-level binding energy from a ground state and a core-hole run, 3 runs: from 8.0 min (36 atoms, 48 k-points) to 59 min (96 atoms, 3×3×3 k-mesh) on 16 vCPUs, summing to 85 min.", "Together these used 23 vCPU-hours.", "Its runs, timed or not, include those on its reference."]}}